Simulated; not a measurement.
{"formula": "BiNiNbO5", "space_group": "P-1", "property": "relaxed structure and formation energy", "method": {"name": "r²SCAN+U (U = 2.4 eV on Ni)", "program": "dft", "known_error": "On oxides and halides with a U in our tests, it missed measured formation enthalpies by 0.03 eV per atom and volumes by 1% on average. Its competing phases and elements may have used any of our builds. Put on one zero, their energies agreed within 0.13 meV per atom in nine of ten, but about one magnetic run in fifty ended in another state."}, "notes": ["The values with spin–orbit coupling rest on a further run, with no atom moved and the spins started along c. All the others leave it out. In our tests on four compounds of Pb, formation energies lay 0.12 eV per atom below measured enthalpies on average without the coupling, and 0.03 below with it.", "The hull is built from a list of measured and predicted phases of these elements, in the same method. Most of those were relaxed by a learned potential and then loosely by DFT, which in a few left the potential's cell as it was.", "The energies of the metals with a U, and of O₂, F₂ and Cl₂, each have a shift that is fitted to measured formation enthalpies.", "A label such as O1 counts that element's sites, in the structure's order.", "Our list of phases has no other structure of this formula, so none was compared.", "Its gap is called direct or indirect in the zone of the magnetic cell, which is twice as large as the crystal's primitive cell and folds its bands.", "In our tests on oxides of divalent Mn or Ni, the gap in r²SCAN with a U was mostly too narrow, by up to 1.8 eV.", "With spin–orbit coupling a gap in r²SCAN+U is usually too narrow, so it needn't be nearer the real one than the gap without.", "r²SCAN+U can choose the wrong magnetic order, or give one to a crystal that really has none."], "caution": "Some of these results are doubtful; see the notes after them.", "structure": {"cell": {"a": 5.277, "b": 6.916, "c": 7.211, "alpha": 111.46, "beta": 106.23, "gamma": 94.67}, "sites": [["Bi", "2i", 0.0965, 0.2581, 0.037], ["Ni", "2i", 0.3354, 0.871, 0.757], ["Nb", "2i", 0.3315, 0.3045, 0.6012], ["O", "2i", 0.0643, 0.2767, 0.3554], ["O", "2i", 0.2282, 0.1462, 0.7408], ["O", "2i", 0.2683, 0.9964, 0.0515], ["O", "2i", 0.3739, 0.7666, 0.4628], ["O", "2i", 0.4416, 0.5929, 0.7896]], "relaxed_in": "r²SCAN+U (U = 2.4 eV on Ni)", "before_relaxation": {"source": "a calculated one from the Open Quantum Materials Database", "space_group": "P-1", "cell": {"a": 5.242, "b": 6.867, "c": 7.08, "alpha": 110.98, "beta": 107.66, "gamma": 94.17}, "sites": [["Bi", "2i", 0.0811, 0.2563, 0.0201], ["Ni", "2i", 0.331, 0.8624, 0.7553], ["Nb", "2i", 0.3371, 0.3072, 0.6055], ["O", "2i", 0.0661, 0.2893, 0.3519], ["O", "2i", 0.2187, 0.1304, 0.7276], ["O", "2i", 0.2726, 0.9999, 0.0587], ["O", "2i", 0.3511, 0.754, 0.448], ["O", "2i", 0.4401, 0.594, 0.8103]]}}, "values": {"formation_energy_eV_per_atom": -2.036, "energy_above_hull_meV_per_atom": 75, "band_gap_eV": 3.6, "gap_is_direct": false, "least_direct_gap_eV": 3.68, "density_g_per_cm3": 6.36, "volume_Å3_per_atom": 14.38, "magnetic_order": "antiferromagnetic", "kind_of_order_is_decided_in_this_method": true, "net_moment_μB_per_formula_unit": 0.0, "formation_energy_with_spin_orbit_eV_per_atom": -1.981, "band_gap_with_spin_orbit_eV": 3.38, "dimensions_of_bonding": 3, "is_polar": false, "nearest_neighbours_Å": {"Nb–O": 1.8, "Ni–O": 2.05, "Bi–O": 2.11}, "neighbours": {"Bi": "5 O at 2.11 to 2.35 Å", "Ni": "6 O at 2.05 to 2.12 Å [NiO₆ octahedron, angles 82 to 101°]", "Nb": "4 O (1 at 1.80, 1 at 1.86 and 2 at 1.88 Å) [NbO₄ tetrahedron, angles 105 to 115°]", "O1, O2 and O5": "1 Nb at 1.86 to 1.88 Å, 1 Ni at 2.06 to 2.12 Å and 1 Bi at 2.31 to 2.35 Å", "O3": "2 Ni at 2.07 and 2.12 Å and 2 Bi at 2.11 and 2.27 Å", "O4": "1 Nb at 1.80 Å and 1 Ni at 2.05 Å (Nb–O–Ni 127°)"}, "shortest_distances_of_other_pairs_Å": {"Ni–Ni": 3.16, "Bi–Ni": 3.28, "Bi–Bi": 3.43, "Ni–Nb": 3.44, "Bi–Nb": 3.66}, "lowest_mixture_of_other_formulas": [{"formula": "BiNbO4", "space_group": "Pnna", "share_of_atoms": 0.75, "formation_energy_eV_per_atom": -2.403, "structure_is_from": "the Materials Project"}, {"formula": "NiO", "space_group": "Fm-3m", "share_of_atoms": 0.25, "formation_energy_eV_per_atom": -1.234, "structure_is_from": "the Materials Project"}], "energy_above_that_mixture_meV_per_atom": 75}, "notes_on_the_results": {"notes": ["DFT reaches this structure both by itself and after a learned potential has taken the relaxation's first steps. No distortion of lower symmetry was looked for, except any that an order of spins or orbitals brings, so the crystal may be unstable against one.", "Through its 5 O, Bi shares edges with 1 Bi and 3 Ni, and corners with 1 Ni and 3 Nb. Through its 6 O, Ni shares edges with 3 Bi and 1 Ni, and corners with 1 Bi and 4 Nb. Through its 4 O, Nb shares corners with 3 Bi and 4 Ni.", "The formation energy is relative to rhombohedral Bi, Ni's fitted energy, bcc Nb and O₂'s fitted energy.", "Occupations of the d shells' natural orbitals, out of 1 for each spin, with U = 2.4 eV on Ni: Ni, majority 1.00 × 3, 0.99 × 2 and minority 1.00 × 2, 0.99, 0.14, 0.13.", "Its band edges weren't searched for again with spin–orbit coupling, so its gap with that may be too wide."]}, "run_times": {"relaxation_and_ground_state": ["The learned potential PET-OMat, first guess at the structure, which DFT may not use (16 atoms): 15 s on 4 vCPUs (AMD EPYC).", "r²SCAN+U single point, 25 runs (spin-polarised): from 8 s (16 atoms, 45 k-points, light settings) to 44 s (32 atoms, 90 k-points) on 16 vCPUs (AMD EPYC), summing to 6.4 min.", "r²SCAN+U single point (16 atoms, 45 k-points, light settings): 14 s on 4 vCPUs (AMD EPYC).", "r²SCAN+U relaxation, 2 runs (16 atoms, spin-polarised): 17 s (36 k-points, 6 steps) and 18 s (45 k-points, 7 steps) on 16 vCPUs (AMD EPYC).", "r²SCAN+U single point with band energies, 4 runs (32 atoms, spin-polarised): from 17 s (18 k-points, bands at 15 k-points) to 93 s (90 k-points, bands at 74 k-points) on 16 vCPUs (AMD EPYC), summing to 4.3 min.", "r²SCAN+U+SOC single point with band energies (32 atoms, 18 k-points, bands at 15 k-points): 73 s on 16 vCPUs (AMD EPYC).", "Together these used 3.4 vCPU-hours."]}}